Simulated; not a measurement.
{"formula": "CoCO3", "space_group": "R-3c", "property": "relaxed structure and ground state", "method": {"name": "AM05", "program": "VASP 6.6.1", "in_general": "The crystal is relaxed with density functional theory in VASP, a plane-wave PAW code, using AM05, a GGA functional, with spin. DFT starts from a learned potential's guess (PET-MAD or PET-OMat) where that lies near the starting structure, and from the starting structure too where the guess goes far. A few collinear magnetic orders are tried wherever a moment survives, and the relaxation keeps the starting symmetry unless such an order lowers it. All this is at 0 K, for perfectly ordered crystals, without zero-point energy, spin–orbit coupling, a Hubbard U or long-range dispersion forces. VASP gives the energies, forces and stresses, and our own optimiser moves the atoms and the cell, with the stress corrected for the finite cutoff.", "caveats": ["The ground state's runs didn't search the filling of the open d or f shell, so a state of lower energy, perhaps with a gap, may have been missed."]}, "caution": "Some of these results are doubtful; see the notes after them.", "structure": {"cell": {"a": 4.61, "c": 14.708}, "sites": [["Co", "6b", 0, 0, 0], ["C", "6a", 0, 0, 0.25], ["O", "18e", 0.2802, 0, 0.25]], "relaxed_in": "AM05", "starting_structure": "a measured one from the Crystallography Open Database", "before_relaxation": {"space_group": "R-3c", "cell": {"a": 4.662, "c": 14.963}, "sites": [["Co", "6b", 0, 0, 0], ["C", "6a", 0, 0, 0.25], ["O", "18e", 0.2766, 0, 0.25]]}}, "values": {"volume_Å3_per_atom": 9.02, "density_g_per_cm3": 4.38, "band_gap_eV": 0.0, "magnetic_order": "ferromagnetic", "net_spin_moment_μB_per_formula_unit": 3.0, "largest_atomic_spin_moment_μB": 2.49}, "measured": ["Measured at an unlisted temperature: a = 4.662 Å and c = 14.963 Å (Pertlik, Acta Crystallographica C, 1986; COD 9007713). The relaxed volume is 3.9% smaller. In the measured cell, the relaxed fractional coordinates put every atom within 0.02 Å of its measured place."], "notes_on_the_results": {"notes": ["Relaxed CoCO₃: space group R-3c, 10 atoms in the primitive cell, 9.02 Å³ per atom, 4.38 g/cm³", "Neighbours: Co has 6 O at 2.07 Å [CoO₆ octahedron]. C has 3 O at 1.29 Å. O has 1 C at 1.29 Å and 2 Co at 2.07 Å. The shortest Co–Co distance is 3.62 Å.", "Elemental C couldn't be calculated in AM05, so there is no formation energy.", "Elemental O couldn't be calculated in AM05, so there is no formation energy.", "Magnetism: undecided, since the lowest states are too close to rank with confidence. One has opposed spins and no net moment, and the results here are for another, which is ferromagnetic, with a net moment of 3.00 μB per formula unit (μ₀M = 0.775 T). The moments within atomic spheres, whose radii are about 0.4 of each atom's shortest bond and so grow with it, are Co 2.49, O 0.09 μB.", "This is the lowest state found from 18 collinear starts. On one structure close to the final one, rougher runs with fewer k-points give the states these energies in meV per Co, by the share of Co–Co pairs that are opposed: parallel, 0; 1/3 at 3.62 Å and 2/3 at 4.61 Å, +7.1; half at 3.62 Å and 2/3 at 4.61 Å, +13.4; half at 3.62 Å and none at 4.61 Å, +17.1; all at 3.62 Å and none at 4.61 Å, +34. With each relaxed and with the full k-points, the best other state lies 5.2 meV per Co higher. The list leaves out further states, from +31 up.", "The starting symmetry leaves electrons in a partly filled degenerate level, so strains that split it were tried too, and led to this state. The crystal then relaxed back to that symmetry, or nearly.", "Band gap (AM05): none, so it is a metal. The density of states at the Fermi level, averaged over about 0.1 eV, is 0.93 per eV per atom. Its spin polarisation is 100%, in favour of the minority spin. It is a half-metal: the majority spin has a gap of 3.03 eV, with the Fermi level 0.35 eV above the gap's lower edge."]}, "run_times": {"this_calculation": ["VASP, AM05 single point, 16 runs (10 atoms): from 27 s (196 k-points, light settings) to 2.0 min (675 k-points, spin-polarised) on 16 vCPUs, summing to 15 min.", "VASP, AM05 single point, 9 runs (spin-polarised, light settings): from 92 s (20 atoms, 100 k-points) to 7.3 min (40 atoms, 64 k-points) on 32 vCPUs, summing to 36 min.", "The learned potential PET-OMat, finite-difference Hessian to precondition DFT's relaxation, 7 runs: from 8 s (10 atoms) to 11 s (20 atoms) on 4 vCPUs, summing to 68 s.", "VASP, AM05 relaxation, 3 runs (10 atoms, spin-polarised): from 3.3 min (245 k-points, 4 steps) to 13 min (245 k-points, 7 steps) on 16 vCPUs, summing to 23 min.", "VASP, AM05 relaxation, 4 runs (20 atoms, spin-polarised): from 17 min (128 k-points, 4 steps) to 49 min (392 k-points, 3 steps) on 32 vCPUs, summing to 1.9 h.", "VASP, AM05 single point with band energies (10 atoms, 525 k-points, bands at 359 k-points, spin-polarised): 7.0 min on 16 vCPUs (AMD EPYC).", "Together these used 91 vCPU-hours."]}}